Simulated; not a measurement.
{"formula": "TlInTe2", "space_group": "I4/mcm", "property": "an insulator's optical gap, which is its quasiparticle gap less the exciton's binding", "method": {"name": "G₀W₀ with the Wannier–Mott model, starting from the crystal as relaxed in r²SCAN+rVV10", "program": "dft", "as_run": ["Optical gap by G₀W₀, with the Wannier–Mott model in place of the Bethe–Salpeter equation, in the DFT code, from r²SCAN's states on its structure from r²SCAN+rVV10. Spin–orbit coupling, phonons and the ions' screening are left out."], "by_quantity": ["optical gap: G₀W₀ and the Wannier–Mott model, for the lowest exciton, which may be dark or indirect; estimated for the indirect exciton, with the direct one at 1.38 eV, and with the binding by the Wannier–Mott model"], "in_general": "The lowest singlet exciton's binding energy is taken off G₀W₀'s gap from r²SCAN, which copper can make 1 eV too low. Spin–orbit coupling, phonons and the ions' screening are left out. The result missed 45 measured optical gaps above 3 eV by 0.4 eV on average, against HSE06's 0.8. It was 0.3 eV too high in d⁰ and f⁰ oxides under 5 eV, probably partly because our basis is incomplete, and averaged 0.3 too low above 5 eV. The DFT code calculates the quasiparticle levels and solves the equation. Our own scripts extrapolate both in k-points and basis, subtract the binding from the gap, and use the Wannier–Mott formula for an exciton that is too wide.", "caveats": ["No parameter was fitted to measurement, but r²SCAN is G₀W₀'s usual start here because it came nearest to measured gaps in tests, which may have included this crystal."]}, "notes": ["Optical gap by G₀W₀, with the Wannier–Mott model in place of the Bethe–Salpeter equation, in the DFT code, from r²SCAN's states on its structure from r²SCAN+rVV10. Spin–orbit coupling, phonons and the ions' screening are left out."], "values": {"optical_gap_by_G₀W₀_and_the_Wannier–Mott_model_in_eV": "1.17 (estimated for the indirect exciton, with the direct one at 1.38 eV, and with the binding by the Wannier–Mott model)", "energy_of_the_lowest_direct_exciton_by_G₀W₀_and_the_Wannier–Mott_model_in_eV": 1.38, "excess_of_the_least_direct_gap_over_the_band_gap_by_G₀W₀_before_the_exciton_in_eV": 0.21, "binding_energy_of_the_exciton_that_the_optical_gap_counts_in_eV": "0.02 (by the Wannier–Mott model)", "band_gap_by_G₀W₀_before_the_exciton_in_eV": 1.19, "is_found_to_have_a_dark_or_weak_lowest_exciton_with_no_bright_line_within_0.4_eV_(counted_as_no_if_its_brightness_isn't_calculated)": false}, "structure": {"cell": {"a": 8.525, "c": 7.22}, "sites": [["Tl", "4a", 0, 0, 0.25], ["In", "4b", 0, 0.5, 0.25], ["Te", "8h", 0.1803, 0.6803, 0]], "relaxed_in": "r²SCAN+rVV10", "starting_structure": "a measured one from the Crystallography Open Database"}, "notes_on_the_results": {"notes": ["Band gap by G₀W₀: 1.19 eV, indirect, from the zone-boundary point k = (1, 0, 0) to a point near k = (0.5, 0.5, 0.26). The least direct gap is 1.40 eV, at a point near k = (1, 0, 0.11). Here k is in the reciprocal axes of the conventional cell.", "The bands' curvature at r²SCAN's least direct gap suggests an exciton with a radius of 33 Å, too wide for the equation's k-meshes, so the equation wasn't tried. The Wannier–Mott model stands in, with r²SCAN's masses and an electronic permittivity of 11.24 by perturbation theory. It gives a binding energy of 0.02 eV. The exciton's brightness isn't calculated.", "Optical gap: 1.17 eV, with a numerical error of about 0.08 eV. That is an estimate of the indirect exciton's energy. Only the direct exciton is calculated, which lies at 1.38 eV, and the indirect one is taken to be bound as strongly. Light makes an indirect exciton only with a phonon, so absorption begins weakly.", "Spin–orbit coupling narrows r²SCAN's gap by 0.09 eV, which isn't included."], "on_the_method": {"caveats": ["The bands' curvature at r²SCAN's least direct gap suggests an exciton with a radius of 33 Å, too wide for the equation's k-meshes, so the equation wasn't tried. The Wannier–Mott model stands in, with r²SCAN's masses and an electronic permittivity of 11.24 by perturbation theory. It gives a binding energy of 0.02 eV.", "Optical gap: 1.17 eV, with a numerical error of about 0.08 eV. That is an estimate of the indirect exciton's energy."], "uncertainty_of_the_calculation": {"optical gap": "0.08 eV"}}}, "run_times": {"this_calculation": ["G₀W₀@r²SCAN quasiparticle energies with their ground state, 4 runs (8 atoms): from 94 s (4 k-points, 654 bands, 100 eV screening cutoff) to 9.2 min (4 k-points, 1,337 bands, 165 eV screening cutoff) on 4 vCPUs (Intel Xeon), summing to 22 min.", "G₀W₀@r²SCAN quasiparticle energies with their ground state, 2 runs (8 atoms): 5.2 min (4×4×4 k-mesh, 654 bands, 100 eV screening cutoff) and 9.8 min (4 k-points, 2,571 bands, 260 eV screening cutoff) on 16 vCPUs.", "r²SCAN single point, 2 runs (8 atoms): 7 s (32 k-points) and 12 s (144 k-points) on 4 vCPUs (Intel Xeon).", "r²SCAN single point with band energies, 9 runs (8 atoms): from 8 s (5×5×5 k-mesh, bands at 10 k-points) to 21 s (5×5×5 k-mesh, bands at 60 k-points) on 4 vCPUs (Intel Xeon), summing to 98 s.", "r²SCAN DFPT permittivity and Born charges with their ground state (8 atoms, 192 k-points, 384-point k-mesh for the field's response in a reduced basis, 2,400-point k-mesh for the sum of the electric susceptibility): 3.4 min on 16 vCPUs (AMD EPYC).", "r²SCAN+SOC single point with band energies (8 atoms, 4×4×4 k-mesh, with a search for the band edges over many further k-points): 2.4 min on 16 vCPUs (Intel Xeon).", "Together these used 7.1 vCPU-hours."]}}